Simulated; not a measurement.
{"material": "amorphous SiO₂/largely crystalline HfO₂ with an oxide layer of 75% Mo and 25% Ba", "family": "dipole layers between amorphous silica and largely crystalline hafnia", "design": {"dopant": "Mo", "codopant": "Ba", "share": 25}, "added_cations_1e14_per_cm2": {"Ba": 1.81, "Mo": 5.44}, "method": "Learned potentials made this structure. NEP89 quenched the two films, and PET-MAD relaxed them, and then, with every mass set to 25 u, melted the middle of the stack at 5000 K, held it at 3200 K for 4.5 ps, cooled it to 1400 K in 9 ps and then to 100 K, and relaxed it. r²SCAN at 500 eV (PAW, Γ point, dipole correction) then relaxed it for up to 12 steps, towards 0.12 eV/Å. Atoms tagged 0 stayed where the potentials put them, and those tagged 2 moved as one body. The undoped stacks' and crystalline oxides' values were calculated beforehand in the DFT code, with the same PAW files. A threshold shift is the vacuum step of a blank, which is the same stack with a layer of HfO₂, less this stack's.", "check_against_measurements": "This method missed its check: for six elements, differences between mean shifts were 0.32 V off, where 0.25 was allowed and predicting no change gives 0.44. That supports a large change's direction, and not its size. The other quantities are unchecked. No measured shift was compared for Ba. No measured shift was compared for Mo.", "limits": "There is no silicon channel, gate metal or fixed charge, and the layer was put at the interface by hand. The potentials have no explicit long-range electrostatics. PET-MAD's energies favour large dipoles more than r²SCAN's do, so it probably exaggerates differences between layers. The slab's free faces can set its gap. The melt's height is fixed by an assumed volume for each oxide, which the added thickness mostly repeats.", "note": "This is one small glass. Its step scatters from glass to glass by 0.6 to 1.2 V, depending on the layer, so only the mean of many is a prediction. A state's shares are as the DFT code divides it among the atoms, and another division would give other shares.", "zero_of_the_shifts": "The blank only adds HfO₂ to HfO₂, which should shift nothing, yet its vacuum step lies 0.26 ± 0.05 V from that of the stack with no layer, for an unknown cause. So the zero of these shifts is unsure by about that much, and those from the blank were mostly more negative than the measured ones.", "threshold_shift_of_all_cells_V": {"mean": -0.727, "standard_error": 0.089, "cells": 125, "mean_from_the_stack_with_no_layer": -0.458}, "r2SCAN": {"vacuum_step_hafnia_less_silica_eV": -0.517, "slab_gap_eV": 2.197, "highest_filled_state_shares": {"O": 0.94, "Si": 0.0, "Hf": 0.06, "Ba": 0.0, "Mo": 0.0}, "lowest_empty_state_shares": {"O": 0.37, "Si": 0.0, "Hf": 0.03, "Ba": 0.0, "Mo": 0.6}, "threshold_shift_V": -1.274, "largest_force_left_eV_per_angstrom": 0.06, "dopants": {"Ba": {"effective_coordination_number": 6.21, "oxygen_bond_angstrom": 2.736, "share_of_its_oxygens_on_Si": 0.14, "share_of_its_oxygens_on_Hf": 0.5}, "Mo": {"effective_coordination_number": 4.0, "oxygen_bond_angstrom": 1.786, "share_of_its_oxygens_on_Si": 0.04, "share_of_its_oxygens_on_Hf": 0.46}}, "Si_O_Si_bridges": 46, "oxygens_on_one_Si": 4, "O_O_bonds": 0}, "structure_from_the_learned_potentials": {"cell_angstrom": [10.5, 10.5, 31.0], "elements": "O O Si O Si O Si O O O O Si O Si O O Si O O O O O O Si O O O O Si O O O Si Si Si O O Si O O Si O Si O O Si Si O O Si O Si Si O Si Si O O O O O O O O O O O Si O O Si Si Hf O O Hf O Hf Hf O O O O O O Hf O Hf O O O O O Hf Hf O Hf Hf O O Hf Hf O O Hf Hf Hf O O Hf O Hf O O O O O O Hf Hf O O O Hf O Hf O O O O O O O O O O O O Hf O O O Hf Hf O O Ba O O O Mo Ba Mo O O O O O O O O Mo O Mo O Mo O O O O O Mo", "tags": "1110001100010010101011111100111101111010010011000101000010111001101101012222221122122222112122221221112112112121112222121212112111211111211211211111111111111111111111111111", "positions_angstrom": [[7.657, 2.859, 10.716], [3.238, 6.239, 9.753], [0.314, 6.354, 11.159], [10.055, 2.446, 9.244], [4.059, 4.326, 6.294], [10.076, 6.903, 8.085], [3.121, 6.724, 11.298], [8.63, 1.145, 12.893], [9.13, 8.247, 6.207], [6.52, 6.773, 8.048], [8.006, 0.011, 6.139], [4.567, 9.113, 10.922], [5.602, 4.932, 6.228], [1.937, 6.441, 5.986], [0.863, 7.416, 10.037], [5.473, 0.71, 6.876], [5.804, 5.434, 11.997], [7.048, 4.171, 8.28], [7.103, 6.436, 12.26], [9.766, 10.467, 7.992], [8.751, 0.491, 10.459], [5.614, 8.064, 10.238], [4.583, 10.286, 9.81], [4.065, 1.3, 9.58], [5.319, 2.369, 9.429], [9.674, 7.016, 12.08], [3.003, 5.303, 5.448], [2.064, 6.485, 7.611], [8.292, 10.132, 13.567], [4.503, 9.876, 17.992], [1.308, 4.33, 8.969], [4.401, 6.23, 12.155], [3.913, 1.186, 6.72], [8.181, 7.544, 11.704], [6.487, 3.5, 9.686], [4.912, 9.55, 12.452], [1.732, 6.123, 11.948], [9.46, 9.825, 6.502], [5.962, 4.797, 10.51], [7.665, 1.368, 8.333], [1.809, 9.397, 6.243], [8.078, 7.713, 10.081], [6.841, 5.403, 7.225], [6.835, 9.361, 8.252], [8.108, 8.992, 12.43], [0.304, 3.64, 10.029], [6.793, 7.977, 9.107], [0.389, 10.054, 5.718], [3.007, 0.001, 6.01], [5.637, 0.3, 13.158], [3.948, 2.685, 6.001], [2.854, 4.786, 9.167], [1.074, 7.456, 8.446], [0.328, 6.162, 5.681], [9.141, 1.09, 9.008], [9.542, 6.713, 6.559], [3.077, 3.338, 12.954], [3.537, 4.511, 7.774], [3.18, 1.478, 10.934], [6.33, 0.994, 11.837], [10.07, 4.969, 10.656], [3.166, 1.264, 8.166], [1.465, 8.93, 7.806], [3.347, 3.877, 10.404], [3.168, 8.338, 11.163], [2.218, 7.992, 5.481], [0.368, 2.886, 17.295], [7.839, 1.4, 11.452], [8.254, 5.712, 6.445], [1.033, 2.955, 11.304], [6.946, 0.243, 7.382], [2.646, 2.91, 11.502], [9.857, 8.808, 25.115], [2.853, 2.31, 23.546], [8.102, 4.714, 25.542], [8.105, 0.9, 24.027], [9.851, 2.313, 23.543], [4.604, 0.9, 24.03], [4.577, 5.048, 20.213], [6.419, 3.539, 19.743], [2.853, 7.558, 23.53], [1.105, 9.952, 25.547], [8.19, 6.414, 21.888], [8.108, 9.957, 25.548], [9.855, 5.031, 23.727], [6.355, 8.809, 25.119], [6.353, 10.285, 23.738], [1.106, 6.146, 24.01], [2.234, 0.673, 17.136], [2.988, 3.462, 15.776], [4.601, 9.956, 25.552], [9.844, 6.113, 19.939], [9.86, 7.559, 23.527], [2.855, 3.564, 25.128], [6.354, 3.567, 25.123], [8.102, 2.271, 25.499], [2.941, 2.454, 21.431], [9.853, 3.565, 25.125], [9.856, 10.285, 23.731], [7.791, 0.534, 19.041], [6.044, 3.704, 17.643], [8.058, 5.07, 20.243], [4.606, 2.269, 25.503], [6.347, 6.191, 20.129], [6.176, 7.77, 21.421], [1.105, 0.899, 24.025], [9.766, 2.429, 21.411], [1.121, 6.37, 21.781], [1.104, 7.51, 25.486], [9.907, 7.605, 21.408], [1.105, 4.708, 25.543], [1.257, 5.116, 20.037], [7.62, 5.321, 17.899], [4.576, 8.871, 21.428], [6.355, 5.032, 23.722], [8.107, 7.516, 25.481], [6.35, 2.311, 23.543], [2.856, 5.029, 23.729], [2.876, 7.853, 21.373], [8.105, 6.149, 24.008], [1.046, 8.91, 21.829], [4.606, 4.713, 25.544], [8.056, 1.208, 21.866], [2.854, 8.807, 25.118], [9.944, 9.008, 19.772], [1.074, 10.221, 20.328], [1.1, 2.266, 25.5], [4.554, 6.384, 21.897], [0.923, 3.642, 21.391], [4.733, 2.127, 17.808], [6.357, 7.562, 23.529], [1.122, 0.836, 14.74], [4.673, 3.678, 21.7], [2.904, 3.8, 19.904], [1.371, 5.21, 17.899], [8.117, 3.729, 21.714], [4.608, 7.515, 25.481], [2.424, 6.096, 15.523], [6.354, 2.387, 21.508], [2.854, 10.283, 23.734], [6.427, 8.696, 19.417], [4.673, 1.229, 21.846], [4.605, 6.148, 24.008], [4.477, 3.239, 14.365], [2.933, 6.35, 19.935], [8.418, 8.324, 17.76], [8.302, 4.12, 14.348], [2.769, 1.052, 19.863], [8.039, 8.87, 21.242], [10.255, 1.246, 19.723], [3.585, 0.803, 18.192], [3.342, 7.527, 17.541], [7.579, 6.893, 16.955], [1.258, 8.848, 16.108], [4.762, 1.344, 13.989], [8.08, 2.681, 17.28], [8.321, 6.547, 15.436], [5.999, 3.709, 15.668], [9.372, 9.724, 14.678], [9.37, 3.496, 19.513], [9.908, 0.444, 17.223], [1.671, 4.686, 16.153], [0.236, 4.491, 15.182], [0.332, 10.256, 15.766], [1.13, 1.132, 21.898], [9.567, 2.172, 18.116], [5.957, 7.31, 16.627], [4.762, 5.055, 18.152], [6.808, 10.308, 14.191], [2.37, 8.913, 19.636], [5.831, 4.274, 13.121], [8.05, 9.37, 19.376]]}, "structure_after_r2SCAN": {"cell_angstrom": [10.5, 10.5, 31.0], "elements": "O O Si O Si O Si O O O O Si O Si O O Si O O O O O O Si O O O O Si O O O Si Si Si O O Si O O Si O Si O O Si Si O O Si O Si Si O Si Si O O O O O O O O O O O Si O O Si Si Hf O O Hf O Hf Hf O O O O O O Hf O Hf O O O O O Hf Hf O Hf Hf O O Hf Hf O O Hf Hf Hf O O Hf O Hf O O O O O O Hf Hf O O O Hf O Hf O O O O O O O O O O O O Hf O O O Hf Hf O O Ba O O O Mo Ba Mo O O O O O O O O Mo O Mo O Mo O O O O O Mo", "tags": "1110001100010010101011111100111101111010010011000101000010111001101101012222221122122222112122221221112112112121112222121212112111211111211211211111111111111111111111111111", "positions_angstrom": [[7.654, 2.869, 10.694], [3.239, 6.244, 9.75], [0.323, 6.358, 11.159], [10.055, 2.446, 9.244], [4.059, 4.326, 6.294], [10.076, 6.903, 8.085], [3.13, 6.728, 11.298], [8.65, 1.19, 12.867], [9.13, 8.247, 6.207], [6.52, 6.773, 8.048], [8.006, 0.011, 6.139], [4.579, 9.11, 10.918], [5.602, 4.932, 6.228], [1.937, 6.441, 5.986], [0.865, 7.42, 10.035], [5.473, 0.71, 6.876], [5.824, 5.457, 11.979], [7.048, 4.171, 8.28], [7.101, 6.482, 12.232], [9.766, 10.467, 7.992], [8.747, 0.494, 10.454], [5.606, 8.056, 10.222], [4.593, 10.29, 9.812], [4.07, 1.301, 9.579], [5.32, 2.373, 9.422], [9.683, 7.023, 12.072], [3.003, 5.303, 5.448], [2.064, 6.485, 7.611], [8.361, 10.167, 13.542], [4.695, 9.886, 17.78], [1.304, 4.339, 8.962], [4.413, 6.236, 12.148], [3.913, 1.186, 6.72], [8.199, 7.57, 11.694], [6.479, 3.513, 9.682], [4.963, 9.532, 12.444], [1.741, 6.122, 11.94], [9.46, 9.825, 6.502], [5.966, 4.822, 10.49], [7.665, 1.368, 8.333], [1.809, 9.397, 6.243], [8.087, 7.738, 10.071], [6.841, 5.403, 7.225], [6.835, 9.361, 8.252], [8.153, 9.021, 12.411], [0.309, 3.641, 10.026], [6.793, 7.977, 9.107], [0.389, 10.054, 5.718], [3.007, 0.001, 6.01], [5.682, 0.283, 13.158], [3.948, 2.685, 6.001], [2.851, 4.793, 9.162], [1.074, 7.456, 8.446], [0.328, 6.162, 5.681], [9.141, 1.09, 9.008], [9.542, 6.713, 6.559], [3.128, 3.344, 12.932], [3.537, 4.511, 7.774], [3.187, 1.478, 10.929], [6.345, 1.006, 11.834], [10.08, 4.968, 10.662], [3.166, 1.264, 8.166], [1.465, 8.93, 7.806], [3.348, 3.874, 10.384], [3.176, 8.344, 11.168], [2.218, 7.992, 5.481], [0.628, 2.934, 17.189], [7.844, 1.419, 11.437], [8.254, 5.712, 6.445], [1.052, 2.958, 11.292], [6.946, 0.243, 7.382], [2.664, 2.911, 11.495], [10.081, 8.854, 24.953], [3.077, 2.356, 23.384], [8.326, 4.76, 25.379], [8.329, 0.946, 23.864], [10.075, 2.358, 23.381], [4.828, 0.946, 23.867], [4.785, 5.1, 20.059], [6.646, 3.558, 19.583], [3.077, 7.604, 23.368], [1.329, 9.998, 25.385], [8.404, 6.454, 21.728], [8.332, 10.002, 25.385], [10.079, 5.077, 23.565], [6.579, 8.855, 24.957], [6.577, 10.331, 23.575], [1.33, 6.192, 23.847], [2.406, 0.662, 16.941], [3.103, 3.471, 15.731], [4.825, 10.002, 25.39], [10.055, 6.162, 19.785], [10.084, 7.604, 23.365], [3.079, 3.61, 24.966], [6.578, 3.613, 24.961], [8.326, 2.316, 25.336], [3.172, 2.488, 21.273], [10.077, 3.611, 24.963], [10.08, 10.331, 23.569], [8.038, 0.592, 18.861], [6.244, 3.702, 17.527], [8.272, 5.115, 20.091], [4.83, 2.314, 25.341], [6.567, 6.238, 19.955], [6.411, 7.814, 21.258], [1.329, 0.945, 23.863], [9.975, 2.478, 21.26], [1.349, 6.418, 21.62], [1.329, 7.556, 25.323], [10.111, 7.656, 21.249], [1.329, 4.754, 25.381], [1.471, 5.172, 19.91], [7.807, 5.353, 17.731], [4.802, 8.912, 21.269], [6.579, 5.078, 23.559], [8.332, 7.562, 25.318], [6.574, 2.357, 23.38], [3.08, 5.075, 23.567], [3.106, 7.901, 21.215], [8.329, 6.195, 23.845], [1.264, 8.953, 21.664], [4.83, 4.759, 25.381], [8.279, 1.248, 21.698], [3.078, 8.853, 24.955], [10.157, 9.068, 19.603], [1.288, 10.266, 20.173], [1.324, 2.311, 25.338], [4.773, 6.434, 21.731], [1.112, 3.696, 21.233], [4.912, 2.127, 17.676], [6.581, 7.608, 23.366], [1.287, 0.889, 14.52], [4.906, 3.724, 21.534], [3.11, 3.86, 19.773], [1.543, 5.29, 17.761], [8.326, 3.777, 21.561], [4.832, 7.561, 25.318], [2.562, 6.091, 15.35], [6.574, 2.418, 21.35], [3.079, 10.329, 23.572], [6.638, 8.795, 19.284], [4.887, 1.27, 21.677], [4.829, 6.194, 23.846], [4.558, 3.227, 14.323], [3.157, 6.407, 19.765], [8.618, 8.338, 17.586], [8.405, 4.045, 14.298], [2.984, 1.1, 19.68], [8.275, 8.89, 21.064], [10.482, 1.302, 19.568], [3.762, 0.795, 18.008], [3.499, 7.544, 17.353], [7.738, 6.92, 16.791], [1.476, 8.887, 15.821], [4.796, 1.317, 13.984], [8.338, 2.74, 17.086], [8.402, 6.552, 15.243], [6.137, 3.636, 15.555], [9.495, 9.808, 14.611], [9.557, 3.528, 19.347], [10.156, 0.493, 17.074], [1.79, 4.714, 16.034], [0.34, 4.514, 15.086], [0.552, 10.314, 15.591], [1.365, 1.181, 21.732], [9.802, 2.211, 17.963], [6.109, 7.348, 16.519], [4.97, 5.06, 17.992], [6.875, 10.315, 14.176], [2.593, 8.983, 19.463], [5.878, 4.283, 13.077], [8.276, 9.417, 19.182]]}, "run_times": ["melt and quench of 2 cells with the learned potential PET-MAD, 64 runs (172 atoms): 2,215 to 5,011 s each on 4 vCPUs (AMD EPYC, Intel Xeon).", "r²SCAN relaxation, 128 runs (172 atoms): 112 to 2,247 s each on 16 vCPUs (AMD EPYC, Intel Xeon).", "HSE06 single point, 4 runs (172 atoms): 556 to 752 s each on 16 vCPUs (AMD EPYC, Intel Xeon)."]}